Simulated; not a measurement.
{"property": "capture of carriers at a defect's level", "host": "wurtzite GaN", "formula": "GaN", "space_group": "P6_3mc", "defect": "Mg on a site of Ga next to Mn on a site of Ga", "symbol": "Mg_Ga–Mn_Ga", "level": "(+1/0)", "series": ["Capture at the levels of Mg_Ga–Mn_Ga in wurtzite GaN", "Capture at the (+1/0) level of Mg_Ga in wurtzite GaN, alone and with a neighbouring defect", "Capture at the (+1/0) level of Mn_Ga in wurtzite GaN, alone and with a neighbouring defect"], "method": "Every value is calculated by DFT, and not measured, in our plane-wave PAW DFT code. Each is under its method's name: the screened hybrid HSE06; DD-r²SCAN, which is r²SCAN with a share of 1/ε∞ = 0.184 of unscreened exact exchange; the middle-range hybrid HISS; or plain r²SCAN, whose gap is too narrow. The cell has 156 sites, on r²SCAN's lattice, with one mean-value k-point and smooth cutoffs centred on 480 eV (HSE06 and HISS) and 510 eV (DD-r²SCAN and r²SCAN). Each charge's start came from a search of many sites, shapes and spins in r²SCAN and HSE06, on an earlier build. HSE06 relaxed those starts. To find two states that a downhill path joins, one charge's structure is then given the other charge and relaxed. Each method relaxed both states at those spins, and followed each along the line through the minima, with closed shells kept unpolarised. Lower electronic states were searched for at both minima's structures, and not at the other points. The points take a looser SCF tolerance than the default, which moved a test's energy by under 0.2 meV. Where the carrier leaves its orbital on the defect, the difference of the two curves is extended as a straight line. Levels have Kumagai and Oba's correction (Phys. Rev. B 89, 195205), and count from that method's own band edges. The ions beyond the cell are added, as a second vibration that a point charge displaces, to the relaxation energies, Huang–Rhys factors, light, barriers and cross-sections. Cross-sections follow Alkauskas, Yan and Van de Walle (Phys. Rev. B 90, 075202), on each method's anharmonic curves. All take HSE06's electron–phonon coupling with the bands within 26 meV of the edge, uncorrected for the cell's charge, and a point charge's Sommerfeld factor at HSE06's harmonic mean mass. That analysis is by our own code. There is no spin–orbit coupling, dispersion term, vibrational entropy or narrowing of the gap by vibrations.", "lab_check": {"result": "This kind missed most of the marks that were set before it was compared with measurements. Only its levels passed. The figures are HSE06's, mostly for Si, Ge and GaN, and no gate oxide or silicon nitride was checked.", "levels": "Passed in HSE06 and DD-r²SCAN, and missed in the other two. 55 of 57 were found, and missed by 0.13 eV on average (10% of the gap), and by up to 0.67. DD-r²SCAN's missed by 0.13, HISS's by 0.18 and r²SCAN's by 0.28. Differences within a host missed by 0.14 eV, which is 90% of their mean size, though those over 0.2 eV had the right sign in 93% of pairs. The only three in oxides (Ga₂O₃ and ZnO) were all about 0.4 eV too shallow (34 to 71% of their depth). HSE06's gaps of GaN and AlN are 8% too narrow, and the other hybrids' 5 to 16% too wide. Oxides' gaps may be further off.", "relaxation_energies": "Missed. 20 were too large by 0.17 eV on average (53% of the measured mean), as an offset and not a factor, and the other hybrids' were larger still. In GaN about 0.07 eV of that comes from how the measured ones are defined. Changes within a host were good to 28%, and those over 0.1 eV had the right sign in 96% of pairs. Ten phonon energies were 37% too low, largely as they leave out the ions beyond the cell.", "light": "Missed. All 16 energies were too low, by 0.45 eV on average (17%; DD-r²SCAN's missed by 12% and HISS's by 11%) and by up to 1.3 in ZnO, though changes over 0.2 eV within a host all had the right sign. Ten widths in GaN were within 11% on average, but their order was unreliable.", "cross_sections": "Missed badly. 30 of 44 got a value. The 16 that release under three times their relaxation energy were off by a median factor of 10, and by up to 10⁵. The other 14 were off by a median factor of about 6,000, and by up to 10¹⁰ or more, nearly all too low, as were all 7 at attractive centres.", "barriers": "Missed. The cross-sections' own had a value for only 11, which missed by 0.02 eV on average, or as much as their size. Of the 16 classical barriers on the curves, 8 were under 0.1 eV, and the rest were 0.12 to 2.3 eV. So a high barrier or a small cross-section here doesn't show that the real capture is slow."}, "known_error": "A random sample, of 69 levels of 25 defects, was repeated in HSE06 in a cell about twice as large, at one k-point. In gaps over 2 eV the levels moved by 0.3% of the gap on average, the relaxation energies by 1.5% of their mean and the barriers by 5% of theirs. In narrower gaps those were 1.3%, 7% and 27%, the last mostly in a few cases. Cross-sections typically moved under twofold, but at worst by over 10⁵ (in Ge). By the later, fuller set of those repeats, about one in nine distances between the minima, and one in seven Huang–Rhys factors, moved by 10% or more. Searching 26 crossings in all coordinates changed their barriers by about 20% of their mean, and lowered 5 by over 0.1 eV. In a small cell, VASP's HSE06 repeated 172 sums of the two relaxation energies to 0.3% of their mean in the wider gaps, and to 0.5% in the narrower. In one more it ended in another electronic state, and was 55% higher. A barrier that rests on an extended curve is rough. Searching 61 defects again, with three times the random moves, found a lower state at 7 of their 183 stable charges (4%).", "definitions": "Q is the mass-weighted distance along the straight line from the higher charge's minimum (x = 0) to the lower's (x = 1). A charge's relaxation energy is its energy at the other's structure above its own minimum. Its phonon energy is from the cell's curvature along Q about that minimum, and its Huang–Rhys factor counts the phonons in its relaxation. A barrier on the curves is the least classical energy at which the two states meet, with the carrier at its band's edge. Tunnelling or a crossing off the line can make a real activation energy far lower, and a repulsive centre's field adds to it. Marcus's is (released − λ)²/4λ, for the mean relaxation energy λ, where the two are within twofold. A capture is inverted if it releases more than the final charge's relaxation energy. Light's energies are vertical ones, between the level and that band's edge. They're given where they lie in the gap and both charges keep the carrier on the defect, and don't show that it glows. A width is at half height, for a Gaussian. It takes one vibration along the line for all those in the cell, and so is narrower than they would give wherever soft and stiff ones both take part. A cross-section is for direct capture by many phonons alone, into one final structure, and is the coefficient over √(3kT/m), with the density-of-states mass. It leaves out capture through excited or hydrogen-like states, other vibrations, Auger capture and light, so a real one can be far larger. The carrier is taken to be in its band, though many oxides trap holes by themselves. A host's atom between the sites, with an empty site beside it, has sometimes just swung aside by about 1 Å, with its bonds whole. A small v is a vacancy.", "band_gap_eV": {"HSE06": 3.21, "DD-r²SCAN": 3.69, "HISS": 4.06, "r²SCAN": 2.36}, "level_above_valence_band_eV": {"HSE06": 0.86, "DD-r²SCAN": 1.0, "HISS": 0.84, "r²SCAN": 0.79}, "distance_between_the_minima_u½Å": {"HSE06": 1.34, "DD-r²SCAN": 1.35, "HISS": 1.37, "r²SCAN": 1.28}, "longest_move_of_an_atom_Å": {"HSE06": 0.13, "DD-r²SCAN": 0.14, "HISS": 0.14, "r²SCAN": 0.13}, "part_of_each_relaxation_energy_from_ions_beyond_the_cell_eV": 0.14, "states": [{"charge": 1, "net_spin_μB": 2, "structure_in_HSE06": "One Mn lies on a 4-fold site of Ga, with 4 N at 1.75 to 1.82 Å. One Mg lies on a 4-fold site of Ga, with 4 N at 2.02 to 2.15 Å. Those two atoms are 3.19 Å apart.", "relaxation_energy_eV": {"HSE06": 0.64, "DD-r²SCAN": 0.63, "HISS": 0.64, "r²SCAN": 0.58}, "phonon_energy_meV": {"HSE06": 52, "DD-r²SCAN": 51, "HISS": 52, "r²SCAN": 50}, "Huang_Rhys_factor": {"HSE06": 11.0, "DD-r²SCAN": 11.0, "HISS": 11.0, "r²SCAN": 10.0}}, {"charge": 0, "net_spin_μB": 3, "structure_in_HSE06": "One Mn lies on a 4-fold site of Ga, with 4 N at 1.81 to 1.94 Å. One Mg lies on a 4-fold site of Ga, with 4 N at 2.02 to 2.12 Å. Those two atoms are 3.17 Å apart.", "relaxation_energy_eV": {"HSE06": 0.76, "DD-r²SCAN": 0.76, "HISS": 0.82, "r²SCAN": 0.65}, "phonon_energy_meV": {"HSE06": 52, "DD-r²SCAN": 52, "HISS": 53, "r²SCAN": 50}, "Huang_Rhys_factor": {"HSE06": 13.0, "DD-r²SCAN": 14.0, "HISS": 14.0, "r²SCAN": 12.0}}], "electron_capture": {"reaction": "Mg_Ga–Mn_Ga(+1) + e⁻ → Mg_Ga–Mn_Ga(0)", "centre": "attractive", "energy_released_eV": {"HSE06": 2.35, "DD-r²SCAN": 2.69, "HISS": 3.21, "r²SCAN": 1.57}, "barrier_rests_on_an_extended_curve_in": "HSE06, DD-r²SCAN, HISS and r²SCAN", "Marcus's_barrier_eV": {"HSE06": 0.98, "DD-r²SCAN": 1.43, "HISS": 2.12, "r²SCAN": 0.37}, "emitted_light_eV": {"HSE06": 1.6, "DD-r²SCAN": 1.93, "HISS": 2.4, "r²SCAN": 0.92}, "its_width_at_0_K_eV": {"HSE06": 0.52, "DD-r²SCAN": 0.52, "HISS": 0.55, "r²SCAN": 0.48}, "absorbed_light_that_frees_the_carrier_eV": {"HSE06": 3.0, "DD-r²SCAN": 3.31, "HISS": 3.86, "r²SCAN": 2.15}, "doubts_on_the_cross_section": "In HSE06 the capture releases over three times its relaxation energy, where one vibration gives far too little, and other routes usually take over. The coupling along the line is very weak, as it is where symmetry forbids it, so other vibrations, or a band just past the edge, may carry the capture. An attractive centre often captures much faster through its hydrogen-like states.", "direct_multiphonon_cross_section_at_300_K_cm²": {"HSE06": 4e-24, "DD-r²SCAN": "under 1e-24", "HISS": "under 1e-24", "r²SCAN": 1.8e-20}, "in_HSE06": {"coupling_eV_per_u½Å": 0.0007, "coupling_taken_at": "Mg_Ga–Mn_Ga(0)", "Sommerfeld_factor_at_300_K": 7.4, "coefficient_at_300_K_cm³_per_s": 1e-16, "cross_section_cm²": {"150 K": 1.8e-24, "450 K": 1.8e-23}, "its_activation_energy_near_300_K_eV": 0.07}}, "hole_capture": {"reaction": "Mg_Ga–Mn_Ga(0) + h⁺ → Mg_Ga–Mn_Ga(+1)", "centre": "neutral", "energy_released_eV": {"HSE06": 0.86, "DD-r²SCAN": 1.0, "HISS": 0.84, "r²SCAN": 0.79}, "barrier_rests_on_an_extended_curve_in": "r²SCAN", "barrier_on_the_curves_eV": {"HSE06": 0.02, "DD-r²SCAN": 0.08, "HISS": 0.02, "r²SCAN": 0.02}, "Marcus's_barrier_eV": {"HSE06": 0.01, "DD-r²SCAN": 0.03, "HISS": 0.0, "r²SCAN": 0.01}, "emitted_light_eV": {"HSE06": 0.22, "DD-r²SCAN": 0.38, "HISS": 0.2, "r²SCAN": 0.22}, "absorbed_light_that_frees_the_carrier_eV": {"HSE06": 1.61, "DD-r²SCAN": 1.76, "HISS": 1.66, "r²SCAN": 1.45}, "direct_multiphonon_cross_section_at_300_K_cm²": {"HSE06": 1.7e-14, "DD-r²SCAN": 6.1e-15, "HISS": 1.9e-14, "r²SCAN": 1.6e-14}, "its_range_among_the_hybrids_in_decades": 0.5, "in_HSE06": {"coupling_eV_per_u½Å": 0.065, "coupling_taken_at": "Mg_Ga–Mn_Ga(+1)", "Sommerfeld_factor_at_300_K": 1.0, "coefficient_at_300_K_cm³_per_s": 1.8e-07, "cross_section_cm²": {"150 K": 2.3e-14, "450 K": 1.5e-14}, "its_activation_energy_near_300_K_eV": -0.01}}, "agreement_between_methods": {"the_level_lies": {"in the gap's lower half": "HSE06, DD-r²SCAN, HISS and r²SCAN"}, "the_lower_barrier_on_the_curves_is": {"the hole's": "HSE06, DD-r²SCAN, HISS and r²SCAN"}, "the_electron's_capture_is": {"inverted": "HSE06, DD-r²SCAN, HISS and r²SCAN"}, "the_hole's_capture_is": {"inverted": "HSE06, DD-r²SCAN, HISS and r²SCAN"}, "range_of_λ_among_the_hybrids_as_percent_of_its_mean": 5}, "atoms_in_HSE06": {"orbital_that_takes_the_carrier": "By Löwdin's projections at x = 0.5 and one k-point, which can make like atoms differ, it has 39% on Mn1 (mostly d), 20% on N3 (mostly p) and 17% on N4 (mostly p), and 3% on the half of the atoms that is furthest from the defect.", "bonds_and_near_distances_that_change_most_Å_from_+1_to_0": ["N3–Mn1 1.820 → 1.939", "N4–Mn1 1.821 → 1.924", "Ga3–N3 2.038 → 1.944", "N4–Ga2 2.037 → 1.947", "Ga1–N3 2.028 → 1.969", "N2–Mn1 1.813 → 1.871"], "columns": "atom | place at x = 0, in Å from the defect's middle | move to x = 1, in Å | moments at x = 0 and 1, in μB | Bader charges likewise", "nearest_atoms": ["Mn1 | 0.81 -0.47 -1.29 | 0.00 0.00 -0.01 | 2.05 2.92 | 1.70 1.65", "Mg1 | -0.81 0.47 1.29 | 0.02 -0.01 -0.01 | 0.01 0.01 | 1.69 1.69", "N1 | 0.90 -0.52 0.46 | 0.01 -0.02 0.05 | -0.02 -0.06 | -1.50 -1.57", "N2 | -0.68 0.39 -1.86 | -0.04 0.04 -0.02 | -0.04 -0.06 | -1.49 -1.54", "N3 | 0.81 -2.19 -1.89 | -0.04 -0.13 0.00 | -0.03 0.05 | -1.49 -1.64", "N4 | 2.30 0.39 -1.89 | 0.07 0.10 -0.01 | -0.03 0.03 | -1.49 -1.62", "N5 | -2.45 -0.51 0.65 | 0.00 0.00 0.00 | 0.00 0.00 | -1.80 -1.80", "N6 | -0.78 2.38 0.65 | 0.00 0.00 0.00 | 0.00 0.00 | -1.80 -1.80", "N7 | -0.78 0.45 3.32 | 0.00 0.00 0.00 | 0.00 0.00 | -1.80 -1.80", "Ga1 | 2.44 -3.23 -1.26 | -0.04 -0.01 -0.01 | 0.01 0.01 | 1.69 1.69", "Ga2 | 2.38 2.33 -1.26 | 0.02 0.01 -0.01 | 0.01 0.02 | 1.68 1.69", "Ga3 | -0.83 -3.22 -1.26 | 0.01 -0.03 -0.01 | 0.01 0.02 | 1.68 1.69"]}, "curves_in_HSE06": {"columns": "x | Q in u½Å | the cell's energy in eV above its own minimum, of Mg_Ga–Mn_Ga(+1) | of Mg_Ga–Mn_Ga(0). Brackets mark a point that the curve leaves out, as one charge's electrons are changing their state there or before it, and a dash one that wasn't obtained.", "points": ["-1.92 | -2.57 | 2.621 | –", "-1.45 | -1.94 | 1.419 | –", "-0.98 | -1.31 | 0.619 | –", "-0.51 | -0.68 | 0.156 | (1.343)", "0.00 | 0.00 | 0.000 | 0.612", "0.25 | 0.33 | 0.035 | 0.339", "0.50 | 0.67 | 0.135 | 0.149", "0.75 | 1.00 | 0.292 | 0.037", "1.00 | 1.34 | 0.499 | 0.000", "1.49 | 1.99 | 1.010 | 0.133", "2.04 | 2.73 | (1.601) | 0.587", "2.63 | 3.51 | – | 1.385", "3.27 | 4.36 | – | 2.581"]}, "host_crystal": {"primitive_cell_Å": ["3.1839 0.0000 0.0000", "-1.5920 2.7574 0.0000", "0.0000 0.0000 5.1846"], "supercell_matrix": [[3, -1, 1], [-2, -3, 2], [1, -2, -2]], "nearest_image_Å": 12.6, "means_over_directions_in_r²SCAN": {"optical_permittivity": 5.43, "static_permittivity": 9.95, "mean_longitudinal_optical_phonon_meV": 91}, "masses_of_one_band_and_valley_in_HSE06": {"electron": {"density_of_states": 0.2, "harmonic_mean": 0.2}, "hole": {"density_of_states": 1.4, "harmonic_mean": 0.51}}}, "run_times": ["HSE06 relaxation and search for lower electronic states in our DFT code, 3 runs (156 atoms): 29 to 57 s each on one H100.", "HSE06 in our DFT code: both charges' relaxations, the points of both curves, and the searches for lower electronic states (156 atoms): 222 s on one H100.", "HSE06 relaxation of the perfect supercell, and band edges in the primitive cell, in our DFT code (156 atoms): 19 s on one H200.", "HSE06 electron–phonon couplings with the band edges in our DFT code (156 atoms): 172 s on one H100.", "DD-r²SCAN in our DFT code: both charges' relaxations, the points of both curves, and the searches for lower electronic states (156 atoms): 329 s on one H100.", "DD-r²SCAN relaxation of the perfect supercell, and band edges in the primitive cell, in our DFT code (156 atoms): 17 s on one H200.", "HISS in our DFT code: both charges' relaxations, the points of both curves, and the searches for lower electronic states (156 atoms): 289 s on one H100.", "HISS relaxation of the perfect supercell, and band edges in the primitive cell, in our DFT code (156 atoms): 28 s on one H200.", "r²SCAN in our DFT code: both charges' relaxations, the points of both curves, and the searches for lower electronic states (156 atoms): 1,107 s on 32 vCPUs (AMD EPYC 9755).", "r²SCAN relaxation of the perfect supercell, and band edges in the primitive cell, in our DFT code (156 atoms): 12 s on one H200."]}